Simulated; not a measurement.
{"series": "A molecule breaks one of a surface atom's bonds (the etchant: HCl; the surface: α-quartz SiO₂(0001) with 9.7 geminal silanols per nm²; the site: 1; the bond: to OH; the atom's end groups: (OH)₂; the atom's bonds to the solid: 2)", "what_changes": "the proton's relay", "about": "These values are gathered from the members' own records, and the series may have further members that aren't given here. A pair of members is compared in the methods that have both. The methods disagree on it if two put it in opposite orders, each by more than any stated margin, and it's otherwise too close to tell if one is within that margin. Signs are counted likewise. A percentage is null where the mean size is within the margin. Agreement between methods doesn't show that they're right.", "quantities": [{"quantity": "the adsorption energy, in eV", "methods_and_checks": ["Plane-wave PAW DFT on slabs in the DFT code, with no zero-point terms. A learned potential proposed the structures, r²SCAN+rVV10 converged them, and any other method is a single point on those. Where 17 saddles from the same search were set against experiments, mostly for small molecules on silicon and metals, r²SCAN+rVV10's energy from the gas was off by 0.38 eV on average (70% of their mean size), and too low in 16. Against seven measured activation energies of eliminations from silanes, halodisilanes and germanes in the gas, r²SCAN+rVV10 with zero-point terms was off by 0.18 eV on average (8%), and missed our mark on the changes between like reactions (0.28 eV off, or about 100% of their mean size). On those molecules ωB97M-V (7%) and CCSD(T) (5%) met our marks. The highest step of one atom's removal didn't predict the measured activation energies of eight whole etches of Si and SiO₂, and missed our mark. Three of those, all by halogens or their atoms, had a stage for which no path to a stable product was found, and the other five were off by 0.8 eV on average (about 80%). RPBE has no dispersion term, so can put a state that dispersion binds, as it does a large adsorbed molecule, far too high. The methods' agreement is therefore also counted without it. A value “on a cluster” is a hybrid's on the slab, corrected to the named method on a cluster that is cut from it, and so isn't independent of that hybrid's."], "members": [{"member": "H₂O", "note": "Its own record lists a doubt. Its path starts with one bond already parted, for which no saddle was located. In its adsorbed complex a proton is shared or has passed to a base.", "r²SCAN+rVV10": -0.99, "CCSD(T) on a cluster": -0.59, "HSE06-D3(BJ)": -0.94, "rev-vdW-DF2": -0.87, "RPBE": -0.2, "ωB97M-V": -0.69}, {"member": "none", "note": "Its own record lists a doubt.", "r²SCAN+rVV10": -0.31, "CCSD(T) on a cluster": -0.18, "HSE06-D3(BJ)": -0.33, "rev-vdW-DF2": -0.29, "RPBE": -0.02, "ωB97M-V": -0.19}], "agreement": {"margin": 0.03, "all methods but CCSD(T) on a cluster and RPBE": {"on_each_member's_sign": {"agree": 2, "disagree": 0}, "on_each_pair's_order": {"agree": 1, "disagree": 0}}, "all methods": {"on_each_member's_sign": {"agree": 1, "disagree": 0, "too_close_to_tell": 1}, "on_each_pair's_order": {"agree": 1, "disagree": 0}}, "HSE06-D3(BJ) against r²SCAN+rVV10": {"on_each_member's_sign": {"agree": 2, "disagree": 0}, "on_each_pair's_order": {"agree": 1, "disagree": 0}, "mean_difference": 0.015, "mean_absolute_difference_as_percent_of_the_mean_size": 5.4, "mean_absolute_difference_in_changes_between_members_as_percent_of_their_mean_size": 10.3}, "rev-vdW-DF2 against r²SCAN+rVV10": {"on_each_member's_sign": {"agree": 2, "disagree": 0}, "on_each_pair's_order": {"agree": 1, "disagree": 0}, "mean_difference": 0.07, "mean_absolute_difference_as_percent_of_the_mean_size": 10.8, "mean_absolute_difference_in_changes_between_members_as_percent_of_their_mean_size": 14.7}, "ωB97M-V against r²SCAN+rVV10": {"on_each_member's_sign": {"agree": 2, "disagree": 0}, "on_each_pair's_order": {"agree": 1, "disagree": 0}, "mean_difference": 0.21, "mean_absolute_difference_as_percent_of_the_mean_size": 32.3, "mean_absolute_difference_in_changes_between_members_as_percent_of_their_mean_size": 26.5}, "CCSD(T) on a cluster against r²SCAN+rVV10": {"on_each_member's_sign": {"agree": 2, "disagree": 0}, "on_each_pair's_order": {"agree": 1, "disagree": 0}, "mean_difference": 0.265, "mean_absolute_difference_as_percent_of_the_mean_size": 40.8, "mean_absolute_difference_in_changes_between_members_as_percent_of_their_mean_size": 39.7}, "RPBE against r²SCAN+rVV10": {"on_each_member's_sign": {"agree": 1, "disagree": 0, "too_close_to_tell": 1}, "on_each_pair's_order": {"agree": 1, "disagree": 0}, "mean_difference": 0.54, "mean_absolute_difference_as_percent_of_the_mean_size": 83.1, "mean_absolute_difference_in_changes_between_members_as_percent_of_their_mean_size": 73.5}}}, {"quantity": "the reaction energy, in eV", "methods_and_checks": ["Plane-wave PAW DFT on slabs in the DFT code, with no zero-point terms. A learned potential proposed the structures, r²SCAN+rVV10 converged them, and any other method is a single point on those. Where 17 saddles from the same search were set against experiments, mostly for small molecules on silicon and metals, r²SCAN+rVV10's energy from the gas was off by 0.38 eV on average (70% of their mean size), and too low in 16. Against seven measured activation energies of eliminations from silanes, halodisilanes and germanes in the gas, r²SCAN+rVV10 with zero-point terms was off by 0.18 eV on average (8%), and missed our mark on the changes between like reactions (0.28 eV off, or about 100% of their mean size). On those molecules ωB97M-V (7%) and CCSD(T) (5%) met our marks. The highest step of one atom's removal didn't predict the measured activation energies of eight whole etches of Si and SiO₂, and missed our mark. Three of those, all by halogens or their atoms, had a stage for which no path to a stable product was found, and the other five were off by 0.8 eV on average (about 80%). RPBE has no dispersion term, so can put a state that dispersion binds, as it does a large adsorbed molecule, far too high. The methods' agreement is therefore also counted without it. A value “on a cluster” is a hybrid's on the slab, corrected to the named method on a cluster that is cut from it, and so isn't independent of that hybrid's. A relay comes back unchanged, so it can't change this energy. Any differences here only show which forms of the surface and the product each case's search found."], "members": [{"member": "H₂O", "note": "Its own record lists a doubt. In its adsorbed complex a proton is shared or has passed to a base.", "r²SCAN+rVV10": 0.48, "CCSD(T) on a cluster": 0.52, "HSE06-D3(BJ)": 0.41, "rev-vdW-DF2": 0.48, "RPBE": 0.48, "ωB97M-V": 0.48}, {"member": "none", "note": "Its own record lists a doubt.", "r²SCAN+rVV10": 0.48, "CCSD(T) on a cluster": 0.52, "HSE06-D3(BJ)": 0.41, "rev-vdW-DF2": 0.48, "RPBE": 0.48, "ωB97M-V": 0.48}], "agreement": {"margin": 0.03, "all methods but CCSD(T) on a cluster and RPBE": {"on_each_member's_sign": {"agree": 2, "disagree": 0}, "on_each_pair's_order": {"agree": 0, "disagree": 0, "too_close_to_tell": 1}}, "all methods": {"on_each_member's_sign": {"agree": 2, "disagree": 0}, "on_each_pair's_order": {"agree": 0, "disagree": 0, "too_close_to_tell": 1}}, "HSE06-D3(BJ) against r²SCAN+rVV10": {"on_each_member's_sign": {"agree": 2, "disagree": 0}, "on_each_pair's_order": {"agree": 0, "disagree": 0, "too_close_to_tell": 1}, "mean_difference": -0.07, "mean_absolute_difference_as_percent_of_the_mean_size": 14.6, "mean_absolute_difference_in_changes_between_members_as_percent_of_their_mean_size": null}, "rev-vdW-DF2 against r²SCAN+rVV10": {"on_each_member's_sign": {"agree": 2, "disagree": 0}, "on_each_pair's_order": {"agree": 0, "disagree": 0, "too_close_to_tell": 1}, "mean_difference": 0.0, "mean_absolute_difference_as_percent_of_the_mean_size": 0.0, "mean_absolute_difference_in_changes_between_members_as_percent_of_their_mean_size": null}, "ωB97M-V against r²SCAN+rVV10": {"on_each_member's_sign": {"agree": 2, "disagree": 0}, "on_each_pair's_order": {"agree": 0, "disagree": 0, "too_close_to_tell": 1}, "mean_difference": 0.0, "mean_absolute_difference_as_percent_of_the_mean_size": 0.0, "mean_absolute_difference_in_changes_between_members_as_percent_of_their_mean_size": null}, "CCSD(T) on a cluster against r²SCAN+rVV10": {"on_each_member's_sign": {"agree": 2, "disagree": 0}, "on_each_pair's_order": {"agree": 0, "disagree": 0, "too_close_to_tell": 1}, "mean_difference": 0.04, "mean_absolute_difference_as_percent_of_the_mean_size": 8.3, "mean_absolute_difference_in_changes_between_members_as_percent_of_their_mean_size": null}, "RPBE against r²SCAN+rVV10": {"on_each_member's_sign": {"agree": 2, "disagree": 0}, "on_each_pair's_order": {"agree": 0, "disagree": 0, "too_close_to_tell": 1}, "mean_difference": 0.0, "mean_absolute_difference_as_percent_of_the_mean_size": 0.0, "mean_absolute_difference_in_changes_between_members_as_percent_of_their_mean_size": null}}}]}